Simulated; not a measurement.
{"formula": "BaCrV2O8", "space_group": "P-3m1", "property": "electric field gradients and quadrupole couplings", "method": {"name": "r²SCAN+U (U = 1 eV on Cr and 1 eV on V)", "program": "dft", "known_error": "In our tests on 74 crystals, none a known magnet or with a U, 83 quadrupole couplings lay typically 10% from the measured ones, but small ones can be far off, and in four salts with nearly degenerate d orbitals Fe's Mössbauer splittings were mostly 1.6 to 3 times too large."}, "notes": ["The gradients are for atoms at rest. Vzz is the tensor's principal value of largest size. A coupling is the size of eQVzz/h, for the isotope's tabulated quadrupole moment Q (Stone, IAEA, INDC(NDS)-0833, 2021). A site's number counts its element's sites in the structure's order.", "The gradients are those of the magnetic state, whose order, uneven filling of the orbitals or slight distortion can give a site a gradient or an asymmetry that the structure's symmetry forbids. Where it makes a site's atoms differ, the largest is given. An NQR line leaves out the hyperfine field of that order, which would split it.", "The remaining notes are on the crystal's structure and ground state.", "r²SCAN+U can choose the wrong magnetic order, or give one to a crystal that really has none."], "caution": "The crystal's structure or ground state is in some doubt; see the notes after the results.", "values": {"sites": {"Ba": {"Vzz_1e21_V_per_m2": -13.5, "asymmetry": 0.0, "isotope": "137Ba", "quadrupole_coupling_size_MHz": 77.1, "highest_NQR_line_MHz": 38.6}, "Cr": {"Vzz_1e21_V_per_m2": 8.52, "asymmetry": 0.11, "isotope": "53Cr", "quadrupole_coupling_size_MHz": 30.9, "highest_NQR_line_MHz": 15.5}, "V": {"Vzz_1e21_V_per_m2": 0.89, "asymmetry": 0.03, "Vzz_axis": "along c (towards a neighbouring O)", "isotope": "51V", "quadrupole_coupling_size_MHz": 1.11, "highest_NQR_line_MHz": 0.238}, "O1": {"Vzz_1e21_V_per_m2": 0.42, "asymmetry": 0.09, "isotope": "17O", "quadrupole_coupling_size_MHz": 0.257, "highest_NQR_line_MHz": 0.077}, "O2": {"Vzz_1e21_V_per_m2": 4.91, "asymmetry": 0.31, "isotope": "17O", "quadrupole_coupling_size_MHz": 3.04, "highest_NQR_line_MHz": 0.896}}}, "structure": {"cell": {"a": 5.452, "c": 7.039}, "sites": [["Ba", "1a", 0, 0, 0], ["Cr", "1b", 0, 0, 0.5], ["V", "2d", "1/3", "2/3", 0.2662], ["O", "2d", "1/3", "2/3", 0.032], ["O", "6i", 0.1588, 0.8412, 0.3379]], "relaxed_in": "r²SCAN+U (U = 1 eV on Cr and 1 eV on V)", "starting_structure": "a calculated one from the Alexandria database"}, "ground_state": {"method": "r²SCAN+U", "program": "dft", "energy_above_hull_meV_per_atom": 53, "magnetic_order": "antiferromagnetic"}, "notes_on_the_results": {"notes": ["By Löwdin's projections, V's d orbitals hold 3.26 electrons, and dxy + dx²−y² − (dxz + dyz)/2 − dz² is −0.10, with z along the axis of Vzz. These counts move charge from anions to cations, so they compare only between sites with like neighbours, and to about 0.03 electron. A positive imbalance makes Vzz more positive, but uneven p orbitals, which aren't counted, often outweigh it.", "The remaining notes are on the crystal's structure and ground state.", "The electrons with a U may settle in several states, and this is the lowest that a search found in this cell.", "In our tests on oxides of tetravalent or pentavalent Cr, so narrow a gap in r²SCAN with a U was typically a quarter of HSE06's. So it may be several times too narrow, though the only one that we could set against measurement was too wide."]}, "run_times": {"this_property": ["r²SCAN+U single point with electric field gradients (24 atoms, 144 k-points, spin-polarised): 32 s on 16 vCPUs (AMD EPYC).", "r²SCAN+U single point (24 atoms, 144 k-points, spin-polarised): 45 s on 16 vCPUs (AMD EPYC).", "Together these used 21 vCPU-minutes."]}}